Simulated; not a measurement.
{"series": "Ions by the loss of Br from MBr3(OMe2), in the gas", "what_changes": "the central atom, M", "about": "These values are gathered from the members' own records, and the series may have further members that aren't given here. A pair of members is compared in the methods that have both. The methods disagree on it if two put it in opposite orders, each by more than any stated margin, and it's otherwise too close to tell if one is within that margin. Signs are counted likewise. A percentage is null where the mean size is within the margin. Agreement between methods doesn't show that they're right.", "quantities": [{"quantity": "the threshold at 0 K of dissociative attachment, with the electron on what is lost, in eV", "methods_and_checks": ["A threshold is the least energy that an electron has to bring for the parts at rest, with no barrier or resonance calculated, and a negative one means that the step gives out energy. Single points in PySCF, in a triple-zeta basis with diffuse functions (quadruple zeta for CCSD(T)), on ωB97X-D3(BJ) structures, with a shared spin–orbit shift and, unless the value is vertical, zero-point energy. A member may never have been made. Each ion has the lowest form that any start reached. Other isomers weren't searched for, and may lie lower. Thresholds of attachment aren't checked against measurements."], "members": [{"member": "e⁻ + BBr3(OMe2) → BBr2(OMe2) + Br⁻", "ωB97M-V": 0.88, "PBE0-D3(BJ)": 0.73, "r²SCAN-D4": 0.57, "B2GP-PLYP-D3(BJ)": 0.79, "CCSD(T)": 0.79}, {"member": "e⁻ + AlBr3(OMe2) → AlBr2(OMe2) + Br⁻", "ωB97M-V": 1.35, "PBE0-D3(BJ)": 1.18, "B2GP-PLYP-D3(BJ)": 1.3, "CCSD(T)": 1.29}, {"member": "e⁻ + GaBr3(OMe2) → GaBr2(OMe2) + Br⁻", "ωB97M-V": 0.46, "PBE0-D3(BJ)": 0.46, "r²SCAN-D4": 0.39, "B2GP-PLYP-D3(BJ)": 0.57, "CCSD(T)": 0.55}, {"member": "e⁻ + InBr3(OMe2) → InBr2(OMe2) + Br⁻", "ωB97M-V": 0.14, "PBE0-D3(BJ)": 0.11, "r²SCAN-D4": 0.05, "B2GP-PLYP-D3(BJ)": 0.19, "CCSD(T)": 0.18}]}, {"quantity": "the threshold at 0 K of dissociative ionisation, in eV", "methods_and_checks": ["A threshold is the least energy that an electron has to bring for the parts at rest, with no barrier or resonance calculated, and a negative one means that the step gives out energy. Single points in PySCF, in a triple-zeta basis with diffuse functions (quadruple zeta for CCSD(T)), on ωB97X-D3(BJ) structures, with a shared spin–orbit shift and, unless the value is vertical, zero-point energy. A member may never have been made. Each ion has the lowest form that any start reached. Other isomers weren't searched for, and may lie lower. The check that follows covers only the members that are marked as within it. On 16 measured thresholds of dissociative ionisation (of halomethanes, three hydrides and three carbonyls), ωB97M-V is off by a mean of 0.25 eV (2.1%), which passes the limit of 3% that was set beforehand, as do its trends."], "members": [{"member": "e⁻ + BBr3(OMe2) → BBr2(OMe2)⁺ + Br + 2 e⁻", "ωB97M-V": 9.31, "PBE0-D3(BJ)": 9.4, "r²SCAN-D4": 9.38, "B2GP-PLYP-D3(BJ)": 9.29, "CCSD(T)": 9.38}, {"member": "e⁻ + AlBr3(OMe2) → AlBr2(OMe2)⁺ + Br + 2 e⁻", "ωB97M-V": 10.3, "PBE0-D3(BJ)": 10.37, "r²SCAN-D4": 10.42, "B2GP-PLYP-D3(BJ)": 10.3, "CCSD(T)": 10.35}, {"member": "e⁻ + GaBr3(OMe2) → GaBr2(OMe2)⁺ + Br + 2 e⁻", "ωB97M-V": 10.15, "PBE0-D3(BJ)": 10.22, "r²SCAN-D4": 10.3, "B2GP-PLYP-D3(BJ)": 10.18, "CCSD(T)": 10.21}, {"member": "e⁻ + InBr3(OMe2) → InBr2(OMe2)⁺ + Br + 2 e⁻", "ωB97M-V": 10.12, "PBE0-D3(BJ)": 10.15, "r²SCAN-D4": 10.25, "B2GP-PLYP-D3(BJ)": 10.15, "CCSD(T)": 10.18}], "agreement": {"margin": 0.05, "all methods": {"on_each_member's_sign": {"agree": 4, "disagree": 0}, "on_each_pair's_order": {"agree": 5, "disagree": 0, "too_close_to_tell": 1}}, "PBE0-D3(BJ) against ωB97M-V": {"on_each_member's_sign": {"agree": 4, "disagree": 0}, "on_each_pair's_order": {"agree": 5, "disagree": 0, "too_close_to_tell": 1}, "mean_difference": 0.065, "mean_absolute_difference_as_percent_of_the_mean_size": 0.7, "mean_absolute_difference_in_changes_between_members_as_percent_of_their_mean_size": 6.0}, "r²SCAN-D4 against ωB97M-V": {"on_each_member's_sign": {"agree": 4, "disagree": 0}, "on_each_pair's_order": {"agree": 5, "disagree": 0, "too_close_to_tell": 1}, "mean_difference": 0.118, "mean_absolute_difference_as_percent_of_the_mean_size": 1.2, "mean_absolute_difference_in_changes_between_members_as_percent_of_their_mean_size": 8.3}, "B2GP-PLYP-D3(BJ) against ωB97M-V": {"on_each_member's_sign": {"agree": 4, "disagree": 0}, "on_each_pair's_order": {"agree": 5, "disagree": 0, "too_close_to_tell": 1}, "mean_difference": 0.01, "mean_absolute_difference_as_percent_of_the_mean_size": 0.2, "mean_absolute_difference_in_changes_between_members_as_percent_of_their_mean_size": 6.0}, "CCSD(T) against ωB97M-V": {"on_each_member's_sign": {"agree": 4, "disagree": 0}, "on_each_pair's_order": {"agree": 5, "disagree": 0, "too_close_to_tell": 1}, "mean_difference": 0.06, "mean_absolute_difference_as_percent_of_the_mean_size": 0.6, "mean_absolute_difference_in_changes_between_members_as_percent_of_their_mean_size": 2.0}}}, {"quantity": "the threshold at 0 K of dissociative attachment, with the electron on what remains, in eV", "methods_and_checks": ["A threshold is the least energy that an electron has to bring for the parts at rest, with no barrier or resonance calculated, and a negative one means that the step gives out energy. Single points in PySCF, in a triple-zeta basis with diffuse functions (quadruple zeta for CCSD(T)), on ωB97X-D3(BJ) structures, with a shared spin–orbit shift and, unless the value is vertical, zero-point energy. A member may never have been made. Each ion has the lowest form that any start reached. Other isomers weren't searched for, and may lie lower. Thresholds of attachment aren't checked against measurements."], "members": [{"note": "BBr2(OMe2)⁻ has 1 stretched or broken B–O bond (4.47 Å). Without the long bond, its pieces are BBr2 (Hirshfeld charge -0.88) and C2H6O (Hirshfeld charge -0.12). So this value isn't comparable with an intact ion's."}, {"note": "GaBr2(OMe2)⁻ has 1 stretched or broken Ga–O bond (2.66 Å). Without the long bond, its pieces are GaBr2 (Hirshfeld charge -0.94) and C2H6O (Hirshfeld charge -0.06). So this value isn't comparable with an intact ion's."}, {"ωB97M-V": 0.49, "PBE0-D3(BJ)": 0.54, "r²SCAN-D4": 0.6, "B2GP-PLYP-D3(BJ)": 0.51, "CCSD(T)": 0.52}]}]}